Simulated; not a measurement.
{"title": "A matched pair for the selective deposition of HfO₂: HfCp(NMe₂)₃, with PhSH as the inhibitor, on W(110) and on SiO₂", "precursor": "HfCp(NMe₂)₃ [(cyclopentadienyl)tris(dimethylamido)hafnium]", "inhibitor": "PhSH [benzenethiol]", "co-reactant": "H₂O [water]", "series": ["Selective deposition: HfCp(NMe₂)₃ [(cyclopentadienyl)tris(dimethylamido)hafnium], after each inhibitor, on two surfaces. The first is bare W(110), and the second is amorphous SiO₂ with 4.1 OH per nm²"], "method": "Plane-wave PAW DFT, on periodic slabs. Learned potentials quenched any glass and proposed the poses and paths, and r²SCAN+rVV10 refined the lowest, so it gives the structures, bond lengths and charges. The other functionals' energies are single points on those structures, with hybrids only where the slab has a gap. A lower pose or path may exist, and only a few sorts of first reaction were searched. On a layer those were up to three sorts at what is left of the surface, and one attack on the inhibitor.", "known_errors": "Such calculations failed our test of whether they predict a measured selectivity. A kinetic rule, which we fixed beforehand, turned their energies into a call of growth on one surface, on the other, or with no selectivity. It was right for 22 of 50 published cases (44%), where always saying “no selectivity” is right for 25. Of the 25 selective cases it got 6 and had 3 backwards, and it called 9 of the other 25 selective. Where all the functionals agreed it was right for 19 of 38. On 24 further cases it got 11, as does that same guess. This tests the slabs, the energies and that rule together, and says nothing of any one energy's accuracy. The simpler comparisons of rates that are given here weren't tested themselves, and neither they nor the methods' agreement should be read as a forecast of whether or where a film grows. Each surface is one small, ideal patch, which is taken to stay as it is. A rate is that of the most reactive site that was found, however scarce, so a face with few such sites can seem as reactive as one with many. Steps, grain boundaries, dirt, later reactions, the precursor's decomposition in the gas and the growth of nuclei are left out, so a ratio of first steps' rates isn't a film's selectivity. This method's transition states missed our check against measurements: r²SCAN+rVV10 put 18 of 19, mostly of small molecules on silicon and metals, lower against the gas than experiments do, and was off by 0.38 eV on average (76% of their mean size, or 3.7 decades in a rate at 250 °C), and rev-vdW-DF2 by 0.30 eV (59%). A second check judged r²SCAN+rVV10's mean errors by pass marks that we fixed beforehand. Its measurements are mostly of small molecules, and its desorptions mostly of weakly bound ones, near 200 K. The 55 free-energy barriers to desorption from metals were 22% off, mostly too high, which passes, but is no better than guessing one value for all (rev-vdW-DF2 was 30% off, mostly too low, and misses). Without Au and Ag r²SCAN+rVV10's error is 32%, which would miss. The 31 on bare oxides and graphite were 18% off, which passes (rev-vdW-DF2 was 29% off, and misses). The 20 prefactors of desorption were 1.5 decades off, mostly too high, which only just passes, but is no better than guessing one value for all. The 16 free-energy barriers to a first reaction on metals were 26% off, mostly too low, which misses (rev-vdW-DF2 was 26% off, mostly too low, and misses). The 14 free-energy barriers to a layer's decomposition on metals were 51% off, mostly too high, which misses, and is no better than guessing one value for all (rev-vdW-DF2 was 50% off, and misses). The worst was four times too high, in a perfect layer that left its fragments no free site, and 3 more layers gave no value. The 10 chances that a precursor reacts at a collision were 4.2 decades off, too high in 8, which misses, and is no better than guessing one value for all (rev-vdW-DF2 was 4.0 decades off, too high in 8, and misses). About half of those references are our estimates from the dose that saturates a face, whereas the calculation is for its best site. The 12 chances that H₂ or CH₄ reacts at a collision with a metal were 1.6 decades off, too high in 12, which passes (rev-vdW-DF2 was 1.0 decades off, too high in 10, and passes). The 43 full layers' densities were 27% off, which misses. On metals the outcome was right for 42 of 43 molecules that react on heating, and 18 of 27 that leave whole, which misses. Another 5 of its slowest cases hadn't ended. No rate was checked for a precursor of Mo, Ru or Hf, on a native oxide, or for any precursor on a layer. The SiO₂ slab isn't in its lowest form. The values here count from the slab as it was prepared, unless they say otherwise.", "definitions": "Energies are electronic ones, in eV, with no zero-point term. A binding energy, a top and a reaction energy count from the surface and the molecule apart, and are negative where they lie lower. A reaction's top is its highest saddle, or what stands in for one, and its products may lie higher still. Its barrier is that top above the whole molecule's bound state, as it's given. No barrier was searched between that state and the gas or a path's start, so the desorption barrier is taken as the binding's size. A reaction's values are those of the site where its path was followed, and its product may lie lower at another. A table of the fastest reaction's rates takes each method's own fastest at each temperature. But on a layer each reaction's way in from the gas was followed too, and gives the top where it's the harder step. A layer's loss counts from the intact layer, with any co-reactant apart. It's that of one of the better-held molecules, so a weaker one may go sooner, and the last ones later. A method that has no value for it is given r²SCAN+rVV10's in the fates. Those and the uptakes are a freshly dosed layer's, before any co-reactant. A star marks what is bound to the surface, and ·H a molecule or ligand that has taken up a hydrogen.", "rates": {"about": "Rates are by transition-state theory, from each named method's energies on r²SCAN+rVV10's structures, with a value for each temperature. The spread is the range of the methods' logarithms. rev-vdW-DF2 and optB88-vdW are close kin, so their agreement shows little. Gases are ideal, with their translation, rigid rotation, symmetry number and spin. Calculated vibrations are r²SCAN+rVV10's harmonic ones, of the whole molecule and of the surface's light atoms that it engages. A small imaginary one counts as real, and any under 50 cm⁻¹ is raised to that. Estimated vibrations come from a rule of ours, which turns a gas's rigid motions into soft vibrations and is fitted to calculated ones, so their prefactors are only typical ones. On 919 calculated states, most of them outside that fit, it misses the free energy's thermal part by 12% on average (about 13-fold in a rate at 280 °C), and by far more with bulky ligands, so it's shifted to match a like calculated state where there is one. For a bulky precursor that is bonded or reacting on an insulator's layer, that shift instead comes from fits of ours to how tightly its structure is held, made on about 4,000 calculated states. With each face left out in turn, they miss those states' thermal part by 5% on average (about threefold in a rate at 250 °C). They're less sure in the most crowded states, and at a top that is no saddle. On a conductor's layer the same fits are used, and are less sure, since they were made on insulators. They're corrected there by half of their mean miss on the clean face, for that precursor or else for others. Every site is taken to cover 0.2 nm², to match the calculated one, to ignore its neighbours and to trap each molecule that strikes it while it's empty. Desorption follows from that by detailed balance. “At once” marks a constant over kT/h, about 10¹³ s⁻¹, where this theory fails and no spread is given. A reaction's rate is how fast an unreacted site is converted for good, if that were its only reaction. A product can fall back until its by-product leaves, or until a further step uses it up, which is assumed to take a second. Only the time that a site spends unreacted is counted, so a rate can exceed that step's. A reaction with no barrier, whose product lies below the bound molecule, is taken straight from the gas, with no wait as that molecule, so its rate is an upper limit. A layer's group that leaves as a molecule counts as lost only once it's in the gas. An H atom that splits off an arriving molecule on a metal is assumed not to return. The rate includes the wait for a molecule, so it can't exceed the collisions, and methods that all reach that limit may still differ on the barrier. Tunnelling, other conformers and a weakly bound molecule's free gliding are left out, so the spread isn't the whole error. These are single steps on an ideal face, and not rates of growth.", "celsius": [150, 250, 350], "pressures_Pa": {"precursor": 10, "inhibitor": 100, "co-reactant": 100}}, "surfaces": {"W(110)": {"is": "bare W(110)", "work_function_eV": {"r²SCAN+rVV10": 4.99}}, "SiO₂": {"is": "amorphous SiO₂ with 4.1 OH per nm²", "note": "This is one patch of 1.5 nm² of one glass, whose sites differ from each other and from other patches'. It has strained small rings, and hollows about 5 Å deep.", "slab's_band_edges_from_the_vacuum_eV": {"r²SCAN+rVV10": {"highest_filled": -8.15, "lowest_empty": -1.93}, "HSE06-D3(BJ)": {"highest_filled": -9.09, "lowest_empty": -1.75}}}}, "precursor_on_the_clean_surfaces": {"W(110)": {"cell": "1.13 nm², 64 atoms before the gas, 3×3 k-points and 510 eV", "doubts": ["Some of these results are doubtful; see the notes after them."], "whole_molecule": {"held_by": "3 bonds between its Hf and the face's W, 7 bonds between its C and the face's W and 2 bonds between its N and the face's W", "shortest_distances_Å": {"its Hf to the face's W": 2.91, "its C to the face's W": 2.22, "its N to the face's W": 2.3}, "its_most_stretched_bond": "Hf–C, by 90%", "bader_charge_of_the_bound_molecule_e": -1.34, "binding_energy_eV": {"r²SCAN+rVV10": -4.46, "rev-vdW-DF2": -3.85, "optB88-vdW": -3.6, "spread": "0.86 eV (19%)"}, "vibrations": "calculated", "desorption": {"log10_prefactor_per_second_at_250_C": 22.3, "log10_rate_constant_per_second": {"r²SCAN+rVV10": [-31.5, -21.2, -14.2], "rev-vdW-DF2": [-24.2, -15.3, -9.3], "optB88-vdW": [-21.2, -12.9, -7.2], "spread": [10.3, 8.3, 7.0]}}}, "fastest_reaction_by_r²SCAN+rVV10_at_250_C": {"equation": "HfCp(NMe₂)₃ → C₁₁H₂₂HfN₃* + H*, by C–H scission", "doubts": ["Its top is the highest structure on the lowest way through all that DFT's search calculated, and may be no true saddle.", "Some of these results are doubtful; see the notes after them."], "sort": "scission of one of its C–H bonds", "lengths_at_its_top_Å": {"C–H, parting": 1.48}, "bader_charge_of_the_gas's_atoms_at_its_end_e": -2.16, "barrier_eV": {"r²SCAN+rVV10": 0.51, "rev-vdW-DF2": 0.52, "optB88-vdW": 0.62, "spread": "0.11 eV (22%)"}, "vibrations": "calculated", "log10_prefactor_per_second_at_250_C": 12.9, "notes_on_the_results": {"doubts": ["An approximate top stands in for its transition state, so its rate is rough.", "On its path the molecule comes near its periodic image, so the values include that contact."]}}, "log10_rate_of_the_fastest_reaction_per_site_per_second": {"r²SCAN+rVV10": [4.1, 4.1, 4.0], "rev-vdW-DF2": [4.1, 4.1, 4.0], "optB88-vdW": [4.1, 4.1, 4.0], "spread": [0.0, 0.0, 0.0]}, "other_reactions": [{"equation": "HfCp(NMe₂)₃ → Hf(C₅H₅)(NMe₂)₂* + NMe₂*", "doubts": ["Some of these results are doubtful; see the notes after them."], "notes_on_the_results": {"doubts": ["On its path the molecule comes near its periodic image, so the values include that contact.", "Its reaction energy is that of a lower form of the product, to which no way was calculated."]}}, {"equation": "HfCp(NMe₂)₃ → Hf(NMe₂)₃* + C₅H₅*", "no_result": "DFT followed it, but its top, its product or its rate was unsound, so its values are left out. As calculated it wasn't clearly faster than those that are given, though it might be."}], "notes_on_the_results": {"doubts": ["The bound molecule comes within 2.2 Å of its periodic image, so its energy includes that contact.", "The bound molecule has a bond far longer than in the gas (Hf–C, by 90%), so it's only loosely called whole. Its binding, and the barriers that count from it, are those of a molecule that has already opened or partly come apart."]}}, "SiO₂": {"cell": "1.45 nm², 101 atoms before the gas, 1×1 k-points and 540 eV", "doubts": ["Some of these results are doubtful; see the notes after them."], "whole_molecule": {"held_by": "1 hydrogen bond between its N and the face's H", "shortest_distances_Å": {"its N to the face's H": 1.6}, "its_most_stretched_bond": "Hf–N, by 5%", "bader_charge_of_the_bound_molecule_e": 0.15, "binding_energy_eV": {"r²SCAN+rVV10": -1.3, "rev-vdW-DF2": -1.15, "optB88-vdW": -1.51, "HSE06-D3(BJ)": -1.37, "ωB97M-V": -1.32, "spread": "0.36 eV (28%)"}, "vibrations": "calculated", "desorption": {"log10_prefactor_per_second_at_250_C": 20.6, "log10_rate_constant_per_second": {"r²SCAN+rVV10": [6.2, 9.0, 10.9], "rev-vdW-DF2": [8.0, 10.4, 12.0], "optB88-vdW": [3.7, 6.9, 9.1], "HSE06-D3(BJ)": [5.4, 8.3, 10.3], "ωB97M-V": [6.0, 8.8, 10.7], "spread": [4.3, 3.5, 2.9]}}}, "fastest_reaction_by_r²SCAN+rVV10_at_250_C": {"equation": "O–H* + HfCp(NMe₂)₃ → O–Hf(C₅H₅)(NMe₂)₂* + HNMe₂", "sort": "exchange of its NMe₂ with the face's O–H", "lengths_at_its_top_Å": {"O–H, parting": 1.85, "H–N, forming": 1.02, "Hf–O, forming": 2.92}, "barrier_eV": "Its top lies below the bound state that is given.", "reaction_energy_with_the_by_product_in_the_gas_eV": {"r²SCAN+rVV10": -1.74, "rev-vdW-DF2": -1.66, "optB88-vdW": -1.95, "HSE06-D3(BJ)": -1.9, "ωB97M-V": -1.85, "spread": "0.29 eV (17%)"}, "desorption_barrier_of_the_by_product_eV": {"r²SCAN+rVV10": 0.58, "rev-vdW-DF2": 0.46, "optB88-vdW": 0.57, "HSE06-D3(BJ)": 0.44, "ωB97M-V": 0.62, "spread": "0.18 eV (31%)"}, "vibrations": "calculated"}, "log10_rate_of_the_fastest_reaction_per_site_per_second": {"r²SCAN+rVV10": [4.1, 4.1, 4.0], "rev-vdW-DF2": [4.1, 4.1, 4.0], "optB88-vdW": [4.1, 4.1, 4.0], "HSE06-D3(BJ)": [4.1, 4.1, 4.0], "ωB97M-V": [4.1, 4.1, 4.0], "spread": [0.0, 0.0, 0.0]}, "other_reactions": [{"equation": "O–H* + HfCp(NMe₂)₃ → O–Hf(NMe₂)₃* + CpH", "doubts": ["Some of these results are doubtful; see the notes after them."], "r²SCAN+rVV10": {"reaction_energy_with_the_by_product_in_the_gas_eV": -0.67}, "notes_on_the_results": {"doubts": ["Another proposed path, which might be lower, came to nothing in DFT."]}}], "notes_on_the_results": {"doubts": ["One of its paths starts from a minimum at about -1.8 eV in r²SCAN+rVV10, which lies below the bound molecule but wasn't counted as whole. A molecule that settles there is held more firmly, and may face higher barriers, than is given."]}}}, "inhibitor_on_the_clean_surfaces": {"W(110)": {"cell": "1.13 nm², 64 atoms before the gas, 3×3 k-points and 510 eV", "whole_molecule": {"held_by": "3 bonds between its S and the face's W and 9 bonds between its C and the face's W", "shortest_distances_Å": {"its S to the face's W": 2.41, "its C to the face's W": 2.18}, "its_most_stretched_bond": "C–C, by 6%", "bader_charge_of_the_bound_molecule_e": -1.49, "binding_energy_eV": {"r²SCAN+rVV10": -3.91, "rev-vdW-DF2": -3.34, "optB88-vdW": -2.94, "spread": "0.97 eV (25%)"}, "vibrations": "calculated", "desorption": {"log10_prefactor_per_second_at_250_C": 20.1, "log10_rate_constant_per_second": {"r²SCAN+rVV10": [-27.1, -18.0, -11.9], "rev-vdW-DF2": [-20.3, -12.6, -7.3], "optB88-vdW": [-15.5, -8.7, -4.1], "spread": [11.6, 9.3, 7.8]}}}, "fastest_reaction_by_r²SCAN+rVV10_at_250_C": {"equation": "PhSH → SPh* + H*, by S–H scission", "doubts": ["Some of these results are doubtful; see the notes after them."], "sort": "scission of its S–H bond", "bader_charge_of_the_gas's_atoms_at_its_end_e": -2.15, "vibrations": "calculated", "notes_on_the_results": {"doubts": ["No barrier was found on the path to its product, so its rate is an upper limit."]}}, "log10_rate_of_the_fastest_reaction_per_site_per_second": {"r²SCAN+rVV10": [5.4, 5.3, 5.3], "rev-vdW-DF2": [5.4, 5.3, 5.3], "optB88-vdW": [5.4, 5.3, 5.3], "spread": [0.0, 0.0, 0.0]}, "other_reactions": [{"equation": "PhSH → S* + C₆H₅* + H*, in which further bonds part too", "doubts": ["Some of these results are doubtful; see the notes after them."], "notes_on_the_results": {"doubts": ["Another proposed path, which might be lower, came to nothing in DFT.", "Bonds other than its own changed too, and the energies include that."]}}]}, "SiO₂": {"cell": "1.45 nm², 101 atoms before the gas, 1×1 k-points and 540 eV", "whole_molecule": {"held_by": "1 hydrogen bond between its S and the face's H and 1 hydrogen bond between its H and the face's O", "shortest_distances_Å": {"its S to the face's H": 2.16, "its H to the face's O": 2.23}, "bader_charge_of_the_bound_molecule_e": 0.07, "binding_energy_eV": {"r²SCAN+rVV10": -0.94, "rev-vdW-DF2": -0.9, "optB88-vdW": -1.17, "HSE06-D3(BJ)": -1.11, "ωB97M-V": -0.98, "spread": "0.27 eV (29%)"}, "vibrations": "calculated", "desorption": {"log10_prefactor_per_second_at_250_C": 17.4, "log10_rate_constant_per_second": {"r²SCAN+rVV10": [7.6, 9.5, 10.7], "rev-vdW-DF2": [8.1, 9.9, 11.1], "optB88-vdW": [4.9, 7.3, 8.9], "HSE06-D3(BJ)": [5.6, 7.9, 9.4], "ωB97M-V": [7.1, 9.1, 10.4], "spread": [3.2, 2.6, 2.2]}}}, "fastest_reaction_by_r²SCAN+rVV10_at_250_C": {"equation": "OH* + PhSH → SPh* + H₂O", "sort": "condensation of its S–H with the face's O–H group", "lengths_at_its_top_Å": {"S–H, parting": 1.93, "Si–O, parting": 1.78, "H–O, forming": 1.03, "Si–S, forming": 2.59}, "barrier_eV": {"r²SCAN+rVV10": 1.83, "rev-vdW-DF2": 1.8, "optB88-vdW": 1.93, "HSE06-D3(BJ)": 1.87, "ωB97M-V": 1.96, "spread": "0.16 eV (9%)"}, "reaction_energy_with_the_by_product_in_the_gas_eV": {"r²SCAN+rVV10": 0.26, "rev-vdW-DF2": 0.22, "optB88-vdW": 0.11, "HSE06-D3(BJ)": 0.05, "ωB97M-V": 0.19, "spread": "0.21 eV (81%)"}, "desorption_barrier_of_the_by_product_eV": {"r²SCAN+rVV10": 0.32, "rev-vdW-DF2": 0.23, "optB88-vdW": 0.28, "HSE06-D3(BJ)": 0.21, "ωB97M-V": 0.27, "spread": "0.11 eV (34%)"}, "vibrations": "calculated", "log10_prefactor_per_second_at_250_C": 11.1}, "log10_rate_of_the_fastest_reaction_per_site_per_second": {"r²SCAN+rVV10": [-12.6, -10.4, -9.0], "rev-vdW-DF2": [-12.8, -10.6, -9.1], "optB88-vdW": [-11.7, -9.2, -7.9], "HSE06-D3(BJ)": [-11.3, -9.2, -8.0], "ωB97M-V": [-13.7, -11.3, -9.7], "spread": [2.4, 2.1, 1.8]}, "other_reactions": [{"equation": "PhSH → SPh* + H*, by S–H scission, opening one of the face's Si–O bonds", "notes_on_the_results": {"doubts": ["At 250 °C its product mostly falls back."]}}]}}, "inhibitor_layers": {"W(110)": {"form": "a layer of C₆H₅S from PhSH, held by C–W and S–W bonds (PhSH → C₆H₅S* + ½ H₂)", "molecules_in_the_cell": 3, "molecules_per_nm2": 2.0, "height_Å": 2.9, "bonds_to_the_face": {"S–W": {"for_each_molecule": 3.0, "mean_Å": 2.51}, "C–W": {"for_each_molecule": 10.0, "mean_Å": 2.45}}, "share_of_the_face_hidden_from_above": 0.82, "widest_opening_from_above_Å": 1.6, "widest_opening_with_one_missing_Å": 6.8, "energy_of_adding_the_first_eV": {"r²SCAN+rVV10": -4.84, "rev-vdW-DF2": -4.32, "optB88-vdW": -3.98, "spread": "0.86 eV (18%)"}, "loss_by_H₂O": {"equation": "C₆H₅S* + H₂O → PhSH + OH*", "doubts": ["Some of these results are doubtful; see the notes after them."], "note": "In r²SCAN+rVV10 its top is crossed far faster than this, and the rate is set by the escape of what leaves.", "reaction_energy_with_the_by_product_adsorbed_eV": {"r²SCAN+rVV10": 0.48, "rev-vdW-DF2": 0.49, "optB88-vdW": 0.39, "spread": "0.10 eV (21%)"}, "reaction_energy_with_the_by_product_in_the_gas_eV": {"r²SCAN+rVV10": 3.61, "rev-vdW-DF2": 3.3, "optB88-vdW": 2.93, "spread": "0.68 eV (19%)"}, "the_same_with_the_product_settled_to_a_lower_form_which_the_rates_do_not_use_eV": {"r²SCAN+rVV10": 3.45, "rev-vdW-DF2": 3.1, "optB88-vdW": 2.73, "spread": "0.72 eV (21%)"}, "vibrations": "calculated", "notes_on_the_results": {"doubts": ["The layer is crowded, in that its weakest molecule gains 0.3 eV less than a lone one in r²SCAN+rVV10. Any one molecule's loss can relieve that, so a fast loss may only thin the layer."]}}}, "SiO₂": {"no_layer": "No layer was built, since by r²SCAN+rVV10 the whole molecule leaves within a second even at 100 °C, and no reaction that was found would leave a lasting product within an hour at 1 kPa and up to 400 °C."}}, "precursor_on_a_layer_with_one_molecule_missing": {"W(110)": {"cell": "1.48 nm², with 108 atoms in the slab and its layer, 2×2 k-points and a cutoff of 510 eV", "not_searched": ["No further reaction was searched, since in the learned potential the precursor reacts freely with the face itself."], "whole_molecule": {"held_by": "bonding of its C to the face's W", "shortest_distances_Å": {"its C to the face's W": 2.14}, "height_of_its_Hf_above_the_undisturbed_layer's_highest_heavy_atom_Å": 2.1, "bader_charge_of_the_bound_molecule_e": -1.08, "binding_energy_eV": {"r²SCAN+rVV10": -2.4, "rev-vdW-DF2": -2.0, "optB88-vdW": -1.93, "spread": "0.47 eV (20%)"}, "vibrations": "estimated", "desorption": {"log10_prefactor_per_second_at_250_C": 20.6, "log10_rate_constant_per_second": {"r²SCAN+rVV10": [-8.4, -2.8, 0.9], "rev-vdW-DF2": [-3.7, 1.0, 4.1], "optB88-vdW": [-2.9, 1.6, 4.7], "spread": [5.5, 4.4, 3.8]}}}, "fastest_reaction_by_r²SCAN+rVV10_at_250_C": {"equation": "HfCp(NMe₂)₃ → C₁₁H₂₂HfN₃* + H*, by C–H scission", "sort": "scission of one of its C–H bonds", "lengths_at_its_top_Å": {"C–H, parting": 1.54}, "barrier_eV": {"r²SCAN+rVV10": 0.67, "rev-vdW-DF2": 0.51, "optB88-vdW": 0.46, "spread": "0.21 eV (31%)"}, "vibrations": "estimated", "log10_prefactor_per_second_at_250_C": 14.4}, "log10_rate_of_the_fastest_reaction_per_site_per_second": {"r²SCAN+rVV10": [4.1, 4.1, 4.0], "rev-vdW-DF2": [4.1, 4.1, 4.0], "optB88-vdW": [4.1, 4.1, 4.0], "spread": [0.0, 0.0, 0.0]}}}, "comparison": {"about": "These are calculated steps on ideal slabs, and no forecast of whether or where a film grows, even where the methods agree. A rule that we built on such steps called 22 of 50 published cases of selective deposition rightly (44%), where always saying “no selectivity” gets 25. What follows comes from the same states as the rates above. The precursor's uptake is how often an empty site gains it for at least a second. Where the bound molecule stays that long, every collision is assumed to count, less any that a calculated saddle before that state turns back. Otherwise it's the collisions times the chance of its likeliest reaction that leaves its central atom there. It has a range where a product can fall back or carry that atom off, or where the whole molecule, if it ignored its neighbours, would fill most sites but leaves within a second, as the further step that uses that state up takes a second or no time. Where r²SCAN+rVV10 has a by-product leave within that second, its calculated exit is the further step, and gives no range. By our own criterion the inhibitor stays where a lone molecule takes the layer's form within 100 s at 100 Pa, and then can't return to the gas within a second. A form that loses an H to a metal, or an acidic one to a bare metallic nitride's N or a metal's adsorbed O (whose hop to the metal is assumed), stays instead unless it's over 0.2 eV uphill in free energy, with that H adsorbed or gone as H₂ at 0.1 Pa, and always where we lack the H's energy. The layer is then taken to be complete, unless heat removes one of its molecules, or takes one over the top of a scission on a metal (other than a β hydrogen's), within a second, which may only thin it, and the precursor then has no rate. Nor has it where a form that wouldn't last crosses such a top, or loses one of two fragments other than H, sooner than it returns to the gas. Otherwise, where no form stays the surface is taken to be clean, though a few molecules may still break there, and where only another form does, whose layer wasn't calculated, the precursor has no rate. A layer is full by our own cut-off on what a further molecule gains, and a missing molecule's site is as it was before the inhibitor came. Further bonds, cross-links and reactions of a molecule's leftover ligands are left out, and only a few sorts of loss were searched. A form that has given off a by-product is assumed not to return, though on a hydroxylated oxide it might, by taking a neighbouring OH's proton.", "the_inhibitor's_fate": {"W(110)": {"note": "These leave out its decomposition, which has no calculated rate.", "r²SCAN+rVV10": ["stays unless it decomposes", "stays unless it decomposes", "stays unless it decomposes"], "rev-vdW-DF2": ["stays unless it decomposes", "stays unless it decomposes", "stays unless it decomposes"], "optB88-vdW": ["stays unless it decomposes", "stays unless it decomposes", "stays unless it decomposes"]}, "SiO₂": {"r²SCAN+rVV10": ["reacts too slowly to stay", "reacts too slowly to stay", "reacts too slowly to stay"], "rev-vdW-DF2": ["reacts too slowly to stay", "reacts too slowly to stay", "reacts too slowly to stay"], "optB88-vdW": ["reacts too slowly to stay", "reacts too slowly to stay", "reacts too slowly to stay"], "HSE06-D3(BJ)": ["reacts too slowly to stay", "reacts too slowly to stay", "reacts too slowly to stay"], "ωB97M-V": ["reacts too slowly to stay", "reacts too slowly to stay", "reacts too slowly to stay"]}}, "log10_of_the_precursor's_uptake_on_W(110)_over_that_on_SiO₂": {"without the inhibitor": {"r²SCAN+rVV10": [0.0, 0.0, 0.0], "rev-vdW-DF2": [0.0, 0.0, 0.0], "optB88-vdW": [0.0, 0.0, 0.0], "spread": [0.0, 0.0, 0.0]}}, "at_250_C": {"the inhibitor": "By r²SCAN+rVV10, on W(110) the inhibitor stays unless it decomposes, and on SiO₂ it reacts too slowly to stay. On W(110) one more molecule would still lower the free energy, by about 0.8 eV, so a real layer may be denser, and may block better. On W(110) no rate is given for the layer's loss by heat.", "without the inhibitor": "By r²SCAN+rVV10, on W(110) the precursor binds by 4.5 eV and stays, and is assumed to be taken up at every collision, which is an upper limit, as any barrier on its way in is left out. On W(110) its bound state already has a bond far longer than in the gas, and so is partly reacted. On SiO₂ the precursor is taken up by reacting (O–H* + HfCp(NMe₂)₃ → O–Hf(C₅H₅)(NMe₂)₂* + HNMe₂), at about 10^4 s⁻¹. Its calculated uptake is within tenfold on the two by all 3 methods. It's over 1 s⁻¹ on both by all 3 methods."}}, "run_times": {"about": "Measured hours of all the calculations that this pair draws on, most of which other records share. A card is a GPU.", "programs": ["dft", "dft", "PET-MAD-S 1.6.0", "dft-python", "simple-dftd3 1.7"], "r²SCAN+rVV10": {"core_hours": 1546.91, "card_hours": 0.39}, "rev-vdW-DF2": {"core_hours": 137.04}, "optB88-vdW": {"core_hours": 142.84}, "HSE06-D3(BJ)": {"core_hours": 2.63, "card_hours": 0.12}, "ωB97M-V": {"core_hours": 16.8, "card_hours": 0.24}, "searches, and other runs": {"core_hours": 432.14, "card_hours": 0.25}}}